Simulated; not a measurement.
{"series": "Core levels of hydroxylated SiO₂", "what_changes": "its form and face", "about": "These values are gathered from the members' own records, and the series may have further members that aren't given here. A pair of members is compared in the methods that have both. The methods disagree on it if two put it in opposite orders, each by more than any stated margin, and it's otherwise too close to tell if one is within that margin. Signs are counted likewise. A percentage is null where the mean size is within the margin. Agreement between methods doesn't show that they're right.", "quantities": [{"quantity": "shift from the substrate's own line, of a top atom of the substrate's anion, in eV", "methods_and_checks": ["Plane-wave PAW DFT in VASP 6.6.1, as the difference of total energies with and without a core hole, corrected on a surface for the hole's periodic images. Each functional takes the same structure, which r²SCAN+rVV10 in our DFT code relaxed, mostly from a learned potential's proposal. Each element's binding energies are tied to one measured line, so the functionals' agreement on their size shows little, and it's their changes between members that test them. The runs have a frozen core, and on our test molecules r²SCAN's 2p shifts of Al, Si, P and S were on average 6 to 7% larger than all-electron PySCF's, by up to 0.6 eV, and some metals' were off by as large a share or more. A small shift whose initial- and final-state parts nearly cancel can be off by a larger one. A member with unlike atoms of an element gives the sort that its note names. Unless the quantity names an element, that atom can be of another element from one member to the next, as the one that binds comes first. Outside metals each face has its own zero, its vacuum level, so a change of binding energy between faces includes that of their potentials, and spectra wouldn't show it as it stands. Members can differ in their site and coverage, and their own records have the known errors."], "members": [{"member": "α-quartz SiO₂(0001) with 9.7 geminal silanols per nm²", "note": "1s of O bonded to H and Si; its sort is unchecked against measurements", "r²SCAN": 0.31, "HSE06": 0.31, "PBEsol": 0.3}, {"member": "α-quartz SiO₂(10-10) with 7.6 vicinal silanols per nm²", "note": "1s of O bonded to H and Si; the mean of 5 at 0.15 and 5 at 0.79 in r²SCAN; its sort is unchecked against measurements", "r²SCAN": 0.47, "HSE06": 0.49, "PBEsol": 0.46}, {"member": "α-cristobalite SiO₂(101) with 4.9 single silanols per nm²", "note": "1s of O bonded to H and Si; its sort is unchecked against measurements", "r²SCAN": 0.54, "HSE06": 0.55, "PBEsol": 0.52}, {"member": "amorphous SiO₂ with 4.1 OH per nm²", "note": "1s of O bonded to H and Si; the mean of 2 at -0.41 and 4 at 0.72 in r²SCAN; its sort is unchecked against measurements", "r²SCAN": 0.34, "HSE06": 0.37, "PBEsol": 0.36}], "agreement": {"margin": 0.1, "all methods": {"on_each_member's_sign": {"agree": 4, "disagree": 0}, "on_each_pair's_order": {"agree": 3, "disagree": 0, "too_close_to_tell": 3}}, "HSE06 against r²SCAN": {"on_each_member's_sign": {"agree": 4, "disagree": 0}, "on_each_pair's_order": {"agree": 4, "disagree": 0, "too_close_to_tell": 2}, "mean_difference": 0.015, "mean_absolute_difference_as_percent_of_the_mean_size": 3.6, "mean_absolute_difference_in_changes_between_members_as_percent_of_their_mean_size": 12.2}, "PBEsol against r²SCAN": {"on_each_member's_sign": {"agree": 4, "disagree": 0}, "on_each_pair's_order": {"agree": 3, "disagree": 0, "too_close_to_tell": 3}, "mean_difference": -0.005, "mean_absolute_difference_as_percent_of_the_mean_size": 3.6, "mean_absolute_difference_in_changes_between_members_as_percent_of_their_mean_size": 14.6}}}, {"quantity": "shift from the substrate's own line, of a top atom of the substrate's cation, metal or semiconductor, in eV", "methods_and_checks": ["Plane-wave PAW DFT in VASP 6.6.1, as the difference of total energies with and without a core hole, corrected on a surface for the hole's periodic images. Each functional takes the same structure, which r²SCAN+rVV10 in our DFT code relaxed, mostly from a learned potential's proposal. Each element's binding energies are tied to one measured line, so the functionals' agreement on their size shows little, and it's their changes between members that test them. The runs have a frozen core, and on our test molecules r²SCAN's 2p shifts of Al, Si, P and S were on average 6 to 7% larger than all-electron PySCF's, by up to 0.6 eV, and some metals' were off by as large a share or more. A small shift whose initial- and final-state parts nearly cancel can be off by a larger one. A member with unlike atoms of an element gives the sort that its note names. Unless the quantity names an element, that atom can be of another element from one member to the next, as the one that binds comes first. Outside metals each face has its own zero, its vacuum level, so a change of binding energy between faces includes that of their potentials, and spectra wouldn't show it as it stands. Members can differ in their site and coverage, and their own records have the known errors."], "members": [{"member": "α-quartz SiO₂(0001) with 9.7 geminal silanols per nm²", "note": "2p3/2 of Si bonded to 4 O; only the highest 7 of the 14 such atoms; its sort is unchecked against measurements", "r²SCAN": 0.0, "HSE06": 0.01, "PBEsol": 0.03}, {"member": "α-quartz SiO₂(10-10) with 7.6 vicinal silanols per nm²", "note": "2p3/2 of Si bonded to 4 O; its sort is unchecked against measurements", "r²SCAN": -0.01, "HSE06": -0.01, "PBEsol": 0.01}, {"member": "α-cristobalite SiO₂(101) with 4.9 single silanols per nm²", "note": "2p3/2 of Si bonded to 4 O; only the highest 4 of the 16 such atoms; its sort is unchecked against measurements", "r²SCAN": 0.1, "HSE06": 0.1, "PBEsol": 0.11}, {"member": "amorphous SiO₂ with 4.1 OH per nm²", "note": "2p3/2 of Si bonded to 4 O; its sort is unchecked against measurements", "r²SCAN": 0.02, "HSE06": 0.02, "PBEsol": 0.04}], "agreement": {"margin": 0.1, "all methods": {"on_each_member's_sign": {"agree": 0, "disagree": 0, "too_close_to_tell": 4}, "on_each_pair's_order": {"agree": 0, "disagree": 0, "too_close_to_tell": 6}}, "HSE06 against r²SCAN": {"on_each_member's_sign": {"agree": 0, "disagree": 0, "too_close_to_tell": 4}, "on_each_pair's_order": {"agree": 1, "disagree": 0, "too_close_to_tell": 5}, "mean_difference": 0.0025, "mean_absolute_difference_as_percent_of_the_mean_size": null, "mean_absolute_difference_in_changes_between_members_as_percent_of_their_mean_size": null}, "PBEsol against r²SCAN": {"on_each_member's_sign": {"agree": 0, "disagree": 0, "too_close_to_tell": 4}, "on_each_pair's_order": {"agree": 0, "disagree": 0, "too_close_to_tell": 6}, "mean_difference": 0.02, "mean_absolute_difference_as_percent_of_the_mean_size": null, "mean_absolute_difference_in_changes_between_members_as_percent_of_their_mean_size": null}}}]}